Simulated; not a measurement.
{"formula": "LiNO3", "space_group": "R-3c", "property": "lattice thermal conductivity", "of": {"temperature_K": 600}, "method": {"name": "the phonons' Boltzmann equation with three-phonon, four-phonon and isotope scattering, and wave-like tunnelling between branches, on forces from r²SCAN", "program": "The DFT code, phono3py 4.13 and FourPhonon 1.3, with our own scripts for the force constants", "known_error": "In our tests near 300 K, some in PBEsol, crystals that were too anharmonic for this method or had imaginary modes came out at 0.3 to 4 times the measured value."}, "notes": ["The crystal is taken as perfectly ordered, and any mixing of its elements on one kind of site, as in a solid solution, would usually lower the conductivity, and greatly if their masses differ widely.", "Wavevectors q are in the reciprocal axes of the conventional cell.", "The remaining notes are on the crystal's structure and ground state.", "The gap in r²SCAN is typically 20 to 30% too narrow, by our tests."], "caution": "Some of these results are doubtful; see the notes after them.", "structure": {"cell": {"a": 4.676, "c": 14.959}, "sites": [["Li", "6b", 0, 0, 0], ["N", "6a", 0, 0, 0.25], ["O", "18e", 0.2675, 0, 0.25]], "relaxed_in": "r²SCAN", "starting_structure": "a calculated one from the Materials Project"}, "values": {"conductivity_W_per_m_K": null}, "ground_state": {"method": "r²SCAN", "program": "dft", "energy_above_hull_meV_per_atom": 0, "magnetic_order": "none"}, "notes_on_the_results": {"notes": ["The conductivity isn't settled, since the calculation gives its phonons a mean width of 16.1% of their frequencies, counting none as over 100%, which is too wide for the method, whose limit is 8%. That width may be the method's error, since the crystal has stiff bonds, with phonons up to 1497 cm⁻¹, and where such bonds swing, as in a molecular ion, this method can overstate four-phonon scattering. Without four-phonon scattering, whose calculated rates are unsure once they are so high, the mean width would be 5.6%. The fitted force constants give no imaginary phonon.", "The solution itself came to 1.46 W/(m K), as a mean over directions. That and the figures below may be far off, and count as no values. In our tests, crystals that were too anharmonic mostly came out at 0.4 to 0.9 times their measured conductivities, but CuI at 4 times. The force constants were fitted to the forces in 96 randomly displaced supercells, with Born charges found by perturbation theory with r²SCAN.", "By direction, the solution came to 1.52 W/(m K) in the plane of a and b, and 1.35 along c.", "The heat capacity is 3.64 MJ/(m³ K). In displacements as large as classical thermal motion's, the cubic forces are 19% of the harmonic ones. The strongest bonds set that figure, which says little of a loosely held atom. Over all the modes, most of which carry little heat, the phonons' widths are on average 16.1% of their frequencies, and would be 5.6% without four-phonon scattering. Four-phonon collisions make 30% of the scattering of those that carry the heat.", "Half of the heat is carried by phonons below 99 cm⁻¹, and nine tenths below 211, in a spectrum that reaches 1497 and whose widest gap runs from 437 to 731. Half is carried by free paths of over 2.0 nm, in modes that hold 2.0% of the heat capacity. Half is carried by phonons that are faster than 3.3 km/s, and half by those that live longer than 0.63 ps. These medians follow whichever modes still carry the heat, so more scattering can raise them.", "By frequency, in steps of 50 cm⁻¹ from zero, the shares of the heat are 15, 36, 27, 12, 4, 1, 1 and 2%, with 4% above 400. By branch, counted from the lowest at each wavevector, the first 6 carry 24, 24, 24, 6, 5 and 3%, and the other 24 together 13%.", "These are the 8 modes with the largest shares of the heat on this mesh of 1,089 wavevectors, each with its number of equivalent wavevectors, its frequency, speed and lifetime, and their joint share: branch 3 at q = (1/11, 0, 0), ×6, 50 cm⁻¹, 6.6 km/s, 2.3 ps, 4.4%; branch 3 at q = (0, 0, 1/3), ×2, 42 cm⁻¹, 5.5 km/s, 6.0 ps, 3.1%; branch 2 at q = (1/11, 0, 1/3), ×6, 40 cm⁻¹, 3.9 km/s, 4.0 ps, 2.4%; branch 3 at q = (0, 1/11, 1/3), ×6, 58 cm⁻¹, 5.5 km/s, 1.8 ps, 2.1%; branch 2 at q = (1/11, 0, 0), ×6, 30 cm⁻¹, 4.0 km/s, 2.3 ps, 1.7%; branch 1 at q = (1/11, 0, 1/3), ×6, 34 cm⁻¹, 3.4 km/s, 3.3 ps, 1.6%; branch 1 at q = (0, 1/11, 1/3), ×6, 40 cm⁻¹, 3.8 km/s, 2.7 ps, 1.5%; branch 1 at q = (1/11, 1/11, 1/3), ×12, 52 cm⁻¹, 3.7 km/s, 1.6 ps, 1.4%. The modes nearest Γ also stand for the longer waves that the mesh misses, so their shares, and those of the lowest frequencies, depend on the mesh. The four-phonon rates are sampled at random, so the lifetime and share of a mode that is scattered mostly that way can be far off.", "It would be 63% higher without four-phonon scattering, the same with one isotope of each element, and the same by relaxation times. The rise without four-phonon scattering is more than those collisions' share suggests, partly since it rests on modes with little other scattering, which are sampled coarsely. Tunnelling between modes gives 36% of it, or 0.52 W/(m K), which is left out of the shares of the heat above. Our own correction for the longest sound waves, which phono3py's mesh samples poorly, gives 6% of the conductivity. In grains of 100 nm, whose walls scatter every phonon, it is 1.42 W/(m K), or 97% as much. That includes 0.52 W/(m K) of tunnelling, which was calculated again with the walls' scattering added to the modes' widths. Of the heat in those grains, tunnelling aside, half is carried below 102 cm⁻¹ and nine tenths below 215, and the lowest three branches carry 72%. With tunnelling, the conductivity within such a grain is 1.48 W/(m K) along a, 1.48 along b and 1.29 along c. Tunnelling isn't calculated again for the mean values without four-phonon scattering and with one isotope of each element, but is held at 0.52 W/(m K).", "By the fitted force constants, the lowest optical mode at Γ is 137 cm⁻¹, moving the atoms mostly perpendicular to c, with 79% of its kinetic energy on O and 21% on N; and the lowest mode of the waves that double the cell, at q = (0, 0, 3/2), is 94 cm⁻¹, moving the atoms mostly perpendicular to c, with 73% of its kinetic energy on O and 21% on N. A mode can be low because its atoms are heavy, so these shares needn't show which atom is held most loosely.", "At 600 K its phonons are strongly damped. Heat then also shifts their frequencies, which is left out, and can change the value by a third or more. The widths and the four-phonon share may be too high, and the conductivity too low, since the crystal has stiff bonds, with phonons up to 1497 cm⁻¹, and where such bonds swing, as in a molecular ion, this method can overstate four-phonon scattering.", "A separate calculation of its harmonic spectrum, by frozen waves, found no imaginary mode at its own wavevectors."]}, "run_times": {"this_property": ["Drawing of randomly displaced supercells: 1 s on 4 vCPUs (Intel Xeon).", "r²SCAN single point, 88 runs: from 7 s (30 atoms, 9 k-points) to 15 s (50 atoms, 9 k-points) on 4 vCPUs (AMD EPYC), summing to 17 min.", "r²SCAN single point, 12 runs (50 atoms, 12 k-points): 6 to 8 s each on 16 vCPUs (AMD EPYC), summing to 82 s.", "r²SCAN DFPT permittivity and Born charges with their ground state (10 atoms, 108 k-points, further k-points of its own for the field's response): 13 s on 4 vCPUs (AMD EPYC).", "phono3py and FourPhonon, phonon Boltzmann transport with three-phonon scattering and randomly sampled four-phonon processes, after a fit of force constants to given forces (10 atoms, 1,089 three-phonon q-points): 4.4 min on 16 vCPUs (AMD EPYC).", "Together these used 2.7 vCPU-hours."]}}